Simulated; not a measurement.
{"formula": "CaVOS2", "space_group": "C2/m", "property": "a calculation that gave no result", "of": {"calculation": "small strains"}, "method": {"name": "small strains, for the crystal as relaxed in r²SCAN", "program": "The DFT code for the ground state"}, "notes": ["The remaining notes are on the crystal's structure and ground state.", "Without a U, r²SCAN can turn an insulating sulfide or selenide with moments into a metal, as r²SCAN did GaV₄S₈ in our tests, though most such metals had no gap in HSE06 either.", "r²SCAN can give a metal moments that are too large, or that the real one lacks, and can choose the wrong order."], "caution": "The crystal's structure or ground state is in some doubt; see the notes after the results.", "structure": {"cell": {"a": 11.329, "b": 3.529, "c": 8.105, "beta": 90.72}, "sites": [["Ca", "4i", 0.2368, 0, 0.3032], ["V", "2a", 0, 0, 0], ["V", "2d", 0, 0.5, 0.5], ["O", "4i", 0.3477, 0, 0.5571], ["S", "4i", 0.0488, 0, 0.7055], ["S", "4i", 0.3617, 0, 0.9603]], "relaxed_in": "r²SCAN", "starting_structure": "a calculated one, made by putting other elements into a structure from the Materials Project or the Crystallography Open Database and relaxing it with the learned potential PET-OMat"}, "ground_state": {"method": "r²SCAN", "program": "dft", "energy_above_hull_meV_per_atom": 79, "magnetic_order": "ferromagnetic"}, "notes_on_the_results": {"notes": ["A strained cell's electrons did not reach self-consistency.", "The remaining notes are on the crystal's structure and ground state.", "A distortion to a lower symmetry strains the crystal by up to 0.5% and shifts atoms by up to 0.03 Å, which is averaged out in the structure that is given."]}, "run_times": {"this_calculation": ["r²SCAN relaxation in a fixed cell for the elastic constants, with its SCF unconverged, 8 runs (20 atoms, 432 k-points, spin-polarised): 9.8 to 22 min each on 16 vCPUs (AMD EPYC), summing to 1.9 h.", "r²SCAN relaxation in a fixed cell for the elastic constants (20 atoms, 432 k-points, spin-polarised, 6 steps): 17 min on 16 vCPUs (AMD EPYC).", "Together these used 35 vCPU-hours."]}}